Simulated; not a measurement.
{"material": "amorphous TiO₂", "defect": "P in place of Ti", "method": "These results are calculated by density functional theory, in the hybrid HSE06 unless a key names another functional. The film is modelled by 6 periodic cells, with no surface, which were chosen from 8 for a low energy and a wide gap. First the learned potential PET-MAD-S 1.6 quenched them from the melt at about 50 K/ps, with springs to keep hot anions from pairing. r²SCAN then aged each by keeping whichever of over 100 local disturbances lowered it, and r²SCAN+rVV10 relaxed it to zero stress. Plain r²SCAN then relaxed its atoms once more. Each site is a random Ti atom of a cell. The film only relaxes about the defect, and isn't melted or annealed with it, so an impurity that was there during growth may be bonded otherwise. Our plane-wave PAW DFT code relaxed each charge at fixed volume and spin, first in r²SCAN (500 eV) from distorted starts and from the neighbouring charges' structures, and then in HSE06 (450 eV) from the best of those, at Γ. Spin–orbit coupling and zero-point motion are left out. Charged cells have Kumagai and Oba's correction, and vertical levels that of Gake et al., both in our own code, with the film's dielectric constants from perturbation theory in r²SCAN, at Γ in one to three of its cells.", "known_error": "In our tests, mostly on vacancies, H and main-group guests in oxides and nitrides, a site's thermodynamic level in HSE06 moved by 0.05 eV in VASP at the same structures (root mean square), by 0.2 in a cell four times as large, and by 0.2 with 60% more starts, which moved a mean of six sites by 0.1. Most hardly moved, and a few by 1 eV or more. Those starts moved HSE06's vertical levels by 0.4 eV, and formation energies in both HSE06 and r²SCAN by 0.2, apart from two sites in Si₃N₄. Where we compared them, HSE06's gaps of such cells lay from about 1.5 eV under measured ones (SiO₂ and AlN) to about 1 over (Nb₂O₅), so whether a level near an edge is in a real film's gap isn't settled.", "check_against_measurements": "In HSE06, eleven vertical levels in amorphous oxides were 0.9 eV from measured absorption, photoemission and detrapping energies (root mean square), which misses our bar of 0.6, though an absorption also has the attraction that these leave out. The error in a change was 1.2 eV, against 2.1 for predicting none. HSE06's thermodynamic levels in two silicate glasses failed against redox potentials in melts: under 80% of pairs were in order, and changes were worse than predicting none. A melt compensates each charge and these cells don't, and the errors follow the defect's charge, by about 1 eV for each unit.", "definitions": "A level is the Fermi level at which two relaxed charges are equal in energy, whatever barrier lies between them. A vertical level keeps the atoms of its first charge, and has no attraction between electron and hole. Each method's edges are its own highest filled and lowest empty levels of the same cell with nothing added. They can be tail states, and they and the film's own traps can lie on the miscoordinated atoms that a fast quench leaves. U is the level at which a charge gains an electron less that at which it loses one. It is given only at sites where every carrier is on or beside the defect, and the spin on the P changes in both steps with no bond between anions made or broken, so its mean needn't be the difference of the mean levels. A carrier counts as spread if under about half of it lies in a sphere of 15 atoms' volume. So small a cell can't hold a shallow, hydrogen-like state. A state with no unpaired electron is spin-restricted. Each method has its own state of each charge, which is the lowest that it found, except that one with a spread carrier has to be 0.7 eV lower to count, and one with a carrier trapped elsewhere 0.5 eV. Charges that weren't tried can be lower, as the film itself can trap further carriers. A bond is any contact within 0.45 Å of the covalent radii's sum that no third atom bridges at over 80°. Formation energies have the Fermi level at the method's own valence edge, and exchange atoms with black P and ω-Ti. They leave out what the glass itself gained, where undoing the defect shows a gain. If the P held all the change, its formal valence would be the charge plus 4. An atom's spin or share is that in its Voronoi cell.", "charges_tried": ["+1", "0", "−1"], "site": "3 of 6", "place_angstrom": [1.9, 1.37, 3.67], "bonds_of_the_Ti_that_was_there_in_r2scan": "O at 1.78, O at 1.82, O at 1.88, O at 1.97, O at 2.13 Å", "the_host_cells_atoms_by_number_of_bonds_in_r2scan": {"O": {"2": 15, "3": 51, "4": 6}, "Ti": {"5": 11, "6": 23, "7": 2}}, "structure_before_relaxing_made_from_the_r2scan_host": {"lattice_angstrom": [[10.487, 0.106, 0.014], [0.114, 10.981, 0.241], [0.017, 0.239, 10.713]], "positions_angstrom": {"O1": [6.76, 10.45, 10.22], "O2": [5.53, 4.83, 2.28], "O3": [4.77, 5.55, 10.15], "O4": [4.25, 8.07, 8.54], "O5": [6.57, 1.28, 1.33], "O6": [2.35, 3.66, 6.35], "O7": [2.44, 10.53, 4.53], "O8": [7.01, 5.62, 9.1], "O9": [0.89, 9.74, 0.11], "O10": [2.96, 9.18, 2.09], "O11": [5.14, 6.14, 7.32], "O12": [2.54, 11.28, 7.85], "O13": [1.26, 11.02, 2.43], "O14": [10.51, 5.24, 1.99], "O15": [5.25, 8.4, 5.93], "O16": [8.03, 5.24, 6.68], "O17": [10.33, 3.77, 10.89], "O18": [1.51, 1.32, -0.18], "O19": [10.34, 4.93, 7.31], "O20": [3.52, 6.74, 1.22], "O21": [10.3, 7.32, 6.8], "O22": [0.78, 2.41, 7.95], "O23": [7.03, 9.34, 4.1], "O24": [3.74, 6.77, 4.85], "O25": [6.07, 3.58, 7.82], "O26": [4.7, 3.18, 0.64], "O27": [0.74, 2.7, 3.22], "O28": [9.84, 6.08, 9.46], "O29": [2.83, 9.12, 6.83], "O30": [0.33, 7.08, 0.6], "O31": [8.21, 10.33, 1.95], "O32": [8.21, 3.77, 2.57], "O33": [4.35, 1.87, 6.59], "O34": [9.52, 1.55, 1.7], "O35": [2.28, 6.34, 6.64], "O36": [9.49, 0.78, 10.05], "O37": [1.32, 7.17, 3.48], "O38": [3.7, 0.89, 0.93], "O39": [1.83, 5.41, 9.43], "O40": [3.73, 10.24, 10.18], "O41": [3.15, 4.97, 3.31], "O42": [10.23, 10.97, 6.58], "O43": [1.46, 1.49, 5.5], "O44": [0.58, 9.13, 5.17], "O45": [6.75, 1.93, 5.93], "O46": [3.51, 2.12, 3.72], "O47": [2.32, 4.02, 0.86], "O48": [6.95, 8.31, 8.52], "O49": [8.75, 9.08, 10.48], "O50": [0.47, 4.95, 4.96], "O51": [6.54, 6.06, 4.81], "O52": [5.69, 9.83, 1.75], "O53": [7.14, 3.56, 0.11], "O54": [5.52, 7.39, 3.0], "O55": [8.14, 7.61, 2.1], "O56": [1.34, 7.93, 8.83], "O57": [5.59, 1.83, 9.49], "O58": [9.43, 2.62, 5.8], "O59": [5.1, 4.12, 5.14], "O60": [5.49, 11.17, 4.68], "O61": [5.88, 7.73, 0.26], "O62": [5.42, 10.62, 7.65], "O63": [3.34, 3.02, 9.01], "O64": [6.24, 2.22, 3.41], "O65": [7.73, 0.83, 7.91], "O66": [9.6, 9.26, 8.29], "O67": [8.37, 7.79, 5.57], "O68": [8.86, 3.25, 8.81], "O69": [8.22, 0.63, 4.18], "O70": [10.38, 9.05, 2.5], "O71": [9.11, 6.4, 3.88], "O72": [7.87, 10.01, 6.6], "Ti73": [10.1, 7.09, 2.41], "Ti74": [6.88, 0.27, 3.06], "Ti75": [0.61, 5.41, 10.81], "Ti76": [2.98, 2.71, 10.76], "Ti77": [8.49, 1.1, 5.98], "Ti78": [5.48, 0.38, 0.22], "Ti79": [4.95, 5.67, 3.89], "Ti80": [7.42, 7.51, 3.91], "Ti81": [9.43, 6.11, 5.74], "Ti82": [3.8, 7.49, 6.71], "Ti83": [4.58, 8.16, 1.65], "Ti84": [1.07, 6.27, 8.04], "Ti85": [3.83, 9.94, 8.34], "Ti86": [7.85, 9.9, 8.75], "Ti87": [0.51, 3.39, 6.18], "Ti88": [2.47, 10.56, 0.81], "Ti89": [1.44, 9.22, 3.44], "Ti90": [6.04, 1.59, 7.64], "Ti91": [1.59, 10.61, 6.23], "Ti92": [5.01, 2.14, 4.78], "Ti93": [0.11, 8.61, 9.93], "Ti94": [6.15, 4.94, 6.49], "Ti95": [5.8, 7.1, 9.22], "Ti96": [2.7, 2.28, 7.46], "Ti97": [3.92, 4.97, 1.14], "Ti98": [9.79, -0.08, 1.13], "Ti99": [6.17, 9.84, 5.77], "Ti100": [9.58, 9.05, 6.4], "Ti101": [9.91, 3.35, 2.09], "Ti102": [5.78, 3.96, 9.72], "Ti103": [6.61, 3.27, 1.87], "Ti104": [2.11, 5.84, 4.5], "Ti105": [8.69, 4.97, 8.52], "Ti106": [7.34, 8.94, 0.95], "Ti107": [10.29, 2.3, 9.58], "P108": [1.9, 1.37, 3.67]}}, "gap_in_hse06_ev": 4.27, "gap_in_r2scan_ev": 3.01, "levels": [{"charges": "+1/0", "above_valence_edge_in_hse06_ev": 3.34, "below_conduction_edge_in_hse06_ev": 0.92, "above_valence_edge_in_r2scan_ev": 2.7, "notes_on_hse06": ["Here a carrier lies mainly on the film's atoms beyond the defect's first neighbours at charge 0, in a trap that the film has anyway or that the defect made."]}, {"charges": "0/−1", "above_valence_edge_in_hse06_ev": 3.77, "below_conduction_edge_in_hse06_ev": 0.5, "above_valence_edge_in_r2scan_ev": 2.98, "notes_on_hse06": ["Here a carrier lies mainly on the film's atoms beyond the defect's first neighbours at charge 0 and −1, in a trap that the film has anyway or that the defect made."]}], "states_in_hse06": [{"charge": "+1", "unpaired_electrons": 0, "lowest_of_the_charges_tried_at_fermi_levels": "below 3.34 eV", "formation_energy_in_r2scan_ev": 0.54, "correction_included_in_hse06_ev": -0.03, "bonds_of_the_added_P": "O at 1.50, O at 1.51, O at 1.57, O at 1.58 Å", "other_minima": [{"uncorrected_energy_over_this_in_hse06_ev": 0.06, "unpaired_electrons": 0}], "unpaired_electrons_tried_in_either_method": [0], "starts": {"HSE06": 2, "r²SCAN": 8}, "largest_force_ev_per_angstrom": 0.018, "relaxed_positions_of_atoms_that_moved_over_0.15_angstrom": {"O6": [2.32, 3.74, 6.52], "O7": [2.22, 10.98, 4.32], "O9": [0.87, 9.64, -0.05], "O13": [1.09, 10.75, 2.13], "O27": [1.06, 2.29, 3.16], "O32": [8.3, 3.6, 2.48], "O43": [1.49, 1.66, 5.53], "O46": [3.43, 2.12, 3.95], "O67": [8.49, 7.84, 5.47], "O70": [10.3, 8.89, 2.45], "O71": [9.03, 6.27, 3.86], "Ti73": [10.12, 6.89, 2.45], "Ti87": [0.48, 3.44, 6.34], "Ti89": [1.32, 9.22, 3.27], "Ti92": [5.14, 2.17, 4.86], "Ti98": [9.74, -0.28, 0.99], "Ti101": [9.97, 3.09, 2.08], "P108": [2.03, 1.58, 4.06]}}, {"charge": "0", "unpaired_electrons": 1, "carriers": "some trapped elsewhere in the film", "lowest_of_the_charges_tried_at_fermi_levels": "above 3.34 eV and below 3.77 eV", "formation_energy_in_r2scan_ev": 3.24, "bonds_of_the_added_P": "O at 1.51, O at 1.51, O at 1.56, O at 1.56 Å", "atoms_with_most_spin": [{"atom": "Ti91", "spin": 0.79, "from_the_added_atom_angstrom": 2.8, "bonds": "O at 1.96, O at 2.02, O at 2.04, O at 2.06, O at 2.08, O at 2.12 Å"}], "unpaired_electrons_tried_in_either_method": [1], "starts": {"HSE06": 4, "r²SCAN": 13}, "largest_force_ev_per_angstrom": 0.02, "relaxed_positions_of_atoms_that_moved_over_0.15_angstrom": {"O6": [2.31, 3.72, 6.54], "O7": [2.18, 10.98, 4.28], "O9": [0.91, 9.63, -0.08], "O13": [1.07, 10.75, 2.1], "O27": [1.03, 2.28, 3.14], "O32": [8.28, 3.57, 2.48], "O34": [9.55, 1.42, 1.62], "O43": [1.43, 1.68, 5.53], "O44": [0.6, 9.18, 5.03], "O46": [3.38, 2.12, 3.97], "O49": [8.84, 9.19, 10.57], "O67": [8.48, 7.83, 5.47], "O70": [10.3, 8.88, 2.41], "Ti73": [10.12, 6.89, 2.44], "Ti89": [1.3, 9.24, 3.27], "Ti98": [9.74, -0.31, 0.95], "Ti101": [9.96, 3.07, 2.06], "P108": [1.98, 1.56, 4.07]}}, {"charge": "−1", "unpaired_electrons": 2, "carriers": "some trapped elsewhere in the film", "lowest_of_the_charges_tried_at_fermi_levels": "above 3.77 eV", "formation_energy_in_r2scan_ev": 6.22, "correction_included_in_hse06_ev": 0.09, "bonds_of_the_added_P": "O at 1.51, O at 1.51, O at 1.56, O at 1.57 Å", "atoms_with_most_spin": [{"atom": "Ti91", "spin": 0.79, "from_the_added_atom_angstrom": 2.8, "bonds": "O at 1.96, O at 2.01, O at 2.04, O at 2.06, O at 2.07, O at 2.12 Å"}, {"atom": "Ti79", "spin": 0.47, "from_the_added_atom_angstrom": 5.1, "bonds": "O at 1.90, O at 1.90, O at 1.99, O at 2.01, O at 2.06, O at 2.06 Å"}, {"atom": "Ti94", "spin": 0.3, "from_the_added_atom_angstrom": 5.9, "bonds": "O at 1.79, O at 1.90, O at 1.94, O at 1.99, O at 2.02 Å"}], "unpaired_electrons_tried_in_either_method": [0, 2], "starts": {"HSE06": 1, "r²SCAN": 19}, "largest_force_ev_per_angstrom": 0.025, "relaxed_positions_of_atoms_that_moved_over_0.15_angstrom": {"O6": [2.32, 3.72, 6.53], "O7": [2.18, 10.98, 4.28], "O9": [0.93, 9.64, -0.08], "O13": [1.07, 10.77, 2.1], "O27": [1.01, 2.28, 3.15], "O32": [8.28, 3.57, 2.49], "O34": [9.54, 1.42, 1.63], "O43": [1.43, 1.67, 5.53], "O46": [3.37, 2.12, 3.96], "O49": [8.84, 9.21, 10.58], "O67": [8.51, 7.85, 5.45], "O70": [10.29, 8.9, 2.41], "Ti73": [10.1, 6.91, 2.42], "Ti89": [1.31, 9.25, 3.27], "Ti98": [9.73, -0.31, 0.96], "Ti101": [9.94, 3.08, 2.07], "P108": [1.97, 1.56, 4.08]}}]}